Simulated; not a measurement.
{"formula": "ZnMnF5", "space_group": "P2_1/c", "property": "altermagnetism and spin splitting", "method": {"name": "r²SCAN+U (U = 1.7 eV on Mn)", "program": "dft", "known_error": "Its classing of a given order agreed with a second analysis for all 137 antiferromagnets in our tests, so it is as sure as the calculated order and structure."}, "notes": ["The remaining notes are on the crystal's structure and ground state.", "In our tests on five chlorides and bromides, the gap in r²SCAN with a U was up to 1.5 eV too narrow. We have tested no fluoride, whose gap may be several eV too narrow.", "r²SCAN+U can choose the wrong magnetic order, or give one to a crystal that really has none."], "structure": {"cell": {"a": 5.005, "b": 9.478, "c": 7.756, "beta": 110.43}, "sites": [["Zn", "4e", 0.0264, 0.0124, 0.2268], ["Mn", "4e", 0.3873, 0.2409, 0.6272], ["F", "4e", 0.0781, 0.1215, 0.6136], ["F", "4e", 0.1412, 0.112, 1.0081], ["F", "4e", 0.3038, 0.6411, 0.3455], ["F", "4e", 0.3131, 0.161, 0.3589], ["F", "4e", 0.3752, 0.6019, 0.7487]], "relaxed_in": "r²SCAN+U (U = 1.7 eV on Mn)", "starting_structure": "a calculated one from the Materials Project"}, "values": {"is_altermagnet": false, "largest_spin_moment_within_a_sphere_μB": 3.25, "best_other_order_less_best_altermagnet_meV_per_magnetic_atom": -0.5}, "ground_state": {"method": "r²SCAN+U", "program": "dft", "energy_above_hull_meV_per_atom": 34, "magnetic_order": "antiferromagnetic"}, "notes_on_the_results": {"notes": ["In the calculated order, spins are opposed in all of the Mn–Mn pairs at 3.88 Å and in all at 5.01 Å. The real crystal's pattern can be another.", "It isn't an altermagnet, since a translation takes one spin's atoms to the other's, which makes the two spins' bands the same at every k-point. Of the orders that were searched, the best altermagnet lies 0.5 meV per Mn higher. That compares the best order of each sort on the structure and k-points of the search's rougher runs, and so leaves out what each gains by relaxing."]}}